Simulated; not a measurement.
{"formula": "Sc3CoC4", "space_group": "Immm", "property": "electric field gradients and quadrupole couplings", "method": {"name": "r²SCAN", "program": "dft", "known_error": "In our tests on 74 crystals, none a known magnet or with a U, 83 quadrupole couplings lay typically 10% from the measured ones, but small ones can be far off, and in four salts with nearly degenerate d orbitals Fe's Mössbauer splittings were mostly 1.6 to 3 times too large."}, "notes": ["The gradients are for atoms at rest. Vzz is the tensor's principal value of largest size. A coupling is the size of eQVzz/h, for the isotope's tabulated quadrupole moment Q (Stone, IAEA, INDC(NDS)-0833, 2021). A site's number counts its element's sites in the structure's order.", "The gradients are those of the magnetic state, whose order, uneven filling of the orbitals or slight distortion can give a site a gradient or an asymmetry that the structure's symmetry forbids. Where it makes a site's atoms differ, the largest is given. An NQR line leaves out the hyperfine field of that order, which would split it."], "caution": "Some of these results are doubtful; see the notes after them.", "structure": {"cell": {"a": 3.431, "b": 4.317, "c": 11.916}, "sites": [["Sc", "2a", 0, 0, 0], ["Sc", "4j", 0.5, 0, 0.3117], ["Co", "2c", 0.5, 0.5, 0], ["C", "8l", 0, 0.3322, 0.3766]], "relaxed_in": "r²SCAN", "starting_structure": "a measured one from the Crystallography Open Database"}, "values": {"sites": {"Sc1": {"Vzz_1e21_V_per_m2": 2.96, "asymmetry": 0.74, "Vzz_axis": "along c", "isotope": "45Sc", "quadrupole_coupling_size_MHz": 15.8, "highest_NQR_line_MHz": 3.18}, "Sc2": {"Vzz_1e21_V_per_m2": -1.65, "asymmetry": 0.48, "Vzz_axis": "along c", "isotope": "45Sc", "quadrupole_coupling_size_MHz": 8.78, "highest_NQR_line_MHz": 1.84}, "Co": {"Vzz_1e21_V_per_m2": 1.48, "asymmetry": 0.28, "isotope": "59Co", "quadrupole_coupling_size_MHz": 15.0, "highest_NQR_line_MHz": 3.2}, "C": {"Vzz_1e21_V_per_m2": 1.55, "asymmetry": 0.76}}}, "ground_state": {"method": "r²SCAN", "program": "dft", "energy_above_hull_meV_per_atom": 0, "magnetic_order": "antiferromagnetic"}, "notes_on_the_results": {"notes": ["At Co and C, a coarser mesh of k-points may change the gradient by up to a quarter, or by 0.04 × 10²¹ V/m² where it is small.", "The remaining notes are on the crystal's structure and ground state.", "DFT often gives a metal weak moments that the real one lacks, so this one's may not be real."]}, "run_times": {"this_property": ["r²SCAN single point with electric field gradients, 2 runs (16 atoms, spin-polarised): 46 s (525 k-points) and 75 s (1,080 k-points) on 16 vCPUs (AMD EPYC)."]}}